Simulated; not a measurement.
{"formula": "Sc2Pd", "space_group": "P-62m", "property": "plasma frequency and Fermi velocity", "method": {"name": "r²SCAN", "program": "The DFT code and BoltzTraP2 26.3.1", "known_error": "In our tests on 28 metals, its plasma frequencies missed the measured ones by 13% in the median and were mostly too high, most of all in the magnets Fe and FeSn, at 1.7 and 2.6 times the measured."}, "notes": ["BoltzTraP2 interpolated the bands from 600 irreducible k-points. The sums over the Fermi surface are at 300 K, without spin–orbit coupling. The plasma frequency is Drude's, unscreened. All electrons are taken to have one mean free path λ, which isn't calculated. Correlations that make electrons heavier are left out."], "structure": {"cell": {"a": 6.874, "c": 4.557}, "sites": [["Sc", "3f", 0.4117, 0, 0], ["Sc", "3g", 0.7399, 0, 0.5], ["Pd", "1a", 0, 0, 0], ["Pd", "2d", "1/3", "2/3", 0.5]], "relaxed_in": "r²SCAN", "starting_structure": "a calculated one from the Open Quantum Materials Database"}, "values": {"plasma_frequency_eV": 2.38, "rms_fermi_velocity_1e5_m_per_s": 1.94, "resistivity_times_mean_free_path_1e-16_ohm_m2": 20.0, "lowest_plasma_frequency_eV": 1.56, "highest_plasma_frequency_eV": 3.48, "resistivity_times_mean_free_path_along_best_axis_1e-16_ohm_m2": 11.1, "resistivity_times_mean_free_path_along_worst_axis_1e-16_ohm_m2": 33.5}, "ground_state": {"method": "r²SCAN", "program": "dft", "energy_above_hull_meV_per_atom": 66, "magnetic_order": "none"}, "notes_on_the_results": {"notes": ["The plasma frequency is 1.56 eV in the ab plane and 3.48 along c, with a root mean square of 2.38. On their own k-mesh, these sums have 1.19 states per eV and atom at the Fermi level.", "The resistivity times λ is 33.5 × 10⁻¹⁶ Ω m² in the ab plane and 11.1 along c, with a harmonic mean of 20.0.", "The remaining notes are on the crystal's structure and ground state.", "The crystal lies 66 meV per atom above another structure of this formula, one from the Materials Project in space group Fd-3m."]}, "run_times": {"this_property": ["r²SCAN single point with band energies (9 atoms, 324 k-points, bands at 48 k-points): 12 s on 4 vCPUs (AMD EPYC).", "r²SCAN single point with band energies, 6 runs (9 atoms, 324 k-points): from 7 s (bands at 112 k-points) to 50 s (bands at 264 k-points) on 16 vCPUs, summing to 2.5 min.", "BoltzTraP2, band interpolation and Boltzmann transport, 4 runs (9 atoms, 7 bands): from 4 s (48 irreducible k-points) to 6 s (600 irreducible k-points) on 4 vCPUs (AMD EPYC), summing to 18 s.", "Together these used 42 vCPU-minutes."]}}